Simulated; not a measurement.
{"material": "Fm-3m Au(111) on I4/mcm Mo₅Ge₃(110)", "family": "joints between two conductors", "design": {"substrate": "Mo5Ge3", "film": "Au", "fit": 1}, "method": "One abrupt interface between two stoichiometric slabs in vacuum, at 0 K, with the film strained to the substrate. Indices are on the axes of each space group's standard setting. Each crystal was relaxed beforehand in r²SCAN+rVV10 in VASP. The learned potential PET-MAD ranked its faces and endings, and with D3 chose the arrangement, and but for magnetic metals and some other magnets set the film's thinning and inner displacements and each slab's far face, which DFT holds as they are. r²SCAN+rVV10 in our DFT code (PAW, 480 eV, dipole correction) relaxed up to 6 Å on each side of the interface, and the same atoms of each slab alone, for up to three pairs of endings. The values are those of the pair with the highest work of separation less the cost of its two cuts, which is the potential's less what the bare slabs gain in DFT.", "check_against_measurements": {"summary": "The works were compared with published values for 30 pairs. The 6 pairs of solid elements, whose values rest on estimated surface energies, were 0.27 J/m² off (root mean square), but the 24 of a metal on a carbide, nitride or boride, mostly measured as liquid drops and then raised by 28% (the median by which the solid metals' calculated surface energies exceed their liquids' measured surface tensions), were 1.3 J/m² too high on average, and their differences hardly beat predicting none (1.15 against 1.26 J/m²). The work functions of 41 faces, nearly all of elements, were 0.31 eV off, and 0.11 eV too low on average. Works between other compounds, and the distance, are unchecked. About a fifth of the library was added after this comparison: most of its magnets, ordered alloys and semimetals, every crystal of over 24 atoms, and those with Pr, Nd or a noble gas.", "properties": {"work of separation": {"bar": "missed, with an error in a change of 1.18 J/m², against a bar of 0.45 and 1.44 for predicting no change", "least_change_taken_as_resolved": "1.45 J/m²"}, "contact potential": {"bar": "missed, with an error in a change of 0.41 eV, against a bar of 0.30 and 0.82 for predicting no change", "least_change_taken_as_resolved": "0.45 eV"}}}, "warnings": ["Nothing tests how far the two crystals would react in time, or whether this interface could be grown. Other faces, endings or oxygen contents can give very different values."], "substrate": {"formula": "Mo5Ge3", "space_group": "I4/mcm", "lattice_lengths_A": [9.832, 9.832, 4.953], "face": "(110)", "cells_in_the_ending": 1, "outer_planes_before_relaxing": "Mo₂Ge, Mo₂ at 1.1 Å, Mo₂Ge₂ at 2.4 Å", "on_the_relaxed_bare_face": "each element's outermost atom lies at a depth of 0.0 Å for Ge and 0.4 Å for Mo", "bare_work_function_eV": 4.53}, "film": {"formula": "Au", "space_group": "Fm-3m", "lattice_lengths_A": [4.112, 4.112, 4.112], "face": "(111)", "cells_in_the_ending": 1, "outer_planes_before_relaxing": "Au, Au at 2.4 Å", "note": "The lattice lengths are the unstrained crystal's, and the bare levels the strained film's.", "bare_work_function_eV": 5.38}, "fit": "5 cells of Au(111) on 1 of Mo₅Ge₃(110), with [1-21] along [001], in 34.4 Å² and 57 atoms; the film is strained by −1.6% and −4.3% in the plane and +4.0% along its normal", "values": {"work_of_separation_J_per_m2": 2.93, "shortest_distance_across_A": 2.69, "contact_potential_eV": 0.85}, "standard_errors": {}, "definitions": {"work_of_separation_J_per_m2": "The energy to part the interface into two relaxed slabs, with the film still strained.", "shortest_distance_across_A": "The shortest distance between an atom of the substrate and one of the film.", "contact_potential_eV": "The film's work function less the substrate's, on the bare faces that join."}, "search": ["the learned potential PET-MAD, with D3's dispersion, relaxed 30 placings of 3 pairs of endings, and has a work of separation of 2.98 J/m² for this one", "Mo₅Ge₃ ends, before relaxing and in one cell of its face, in Mo₂Ge, Mo₂ at 1.1 Å, Mo₂Ge₂ at 2.4 Å"], "other_endings": ["in the same DFT with Mo₅Ge₃ ending in Ge, Mo₂Ge at 1.1 Å, Mo₂ at 2.1 Å (the cut goes through a plane of Ge₂, and leaves it partly filled, with Ge), which ranks 0.42 J/m² behind: contact potential +0.55 eV and work of separation 2.52 J/m², with a bare work function of 4.84 eV for Mo₅Ge₃ and Au–Ge nearest across (its joined cell's furthest atom, of Au, moved 1.29 Å; less sure, for a rearranged joined cell)", "in the same DFT with Mo₅Ge₃ ending in Ge₂, Mo₂Ge at 1.1 Å, Mo₂ at 2.1 Å, which ranks 1.05 J/m² behind: contact potential +0.56 eV and work of separation 1.91 J/m², with a bare work function of 4.82 eV for Mo₅Ge₃ and Au–Ge nearest across (its joined cell's furthest atom, of Au, moved 0.79 Å)"], "bonding": "shortest distance across 2.69 Å (Au–Ge, the film's atom first); contacts within 1.17 times their covalent radii and 0.7 Å of both atoms' shortest: Au–Ge 5.8 per nm² at 2.69–2.75 Å, Au–Mo 26.1 per nm² at 2.77–3.17 Å", "structure": {"cell_A": [[4.953, 0.0, 0.0], [2.476, 6.952, 0.0], [0.0, 0.0, 38.4]], "symbols": "Ge Ge Mo Mo Ge Mo Mo Mo Mo Ge Ge Mo Mo Ge Mo Mo Ge Ge Mo Mo Ge Mo Mo Mo Mo Ge Ge Mo Mo Ge Mo Mo Au Au Au Au Au Au Au Au Au Au Au Au Au Au Au Au Au Au Au Au Au Au Au Au Au", "substrate_atoms": 32, "positions_from_the_learned_potential_A": [[3.71, 0.0, 6.74], [3.71, 6.95, 6.73], [2.48, 4.86, 7.85], [2.48, 2.09, 7.85], [4.96, 3.47, 7.7], [4.95, 1.11, 8.84], [4.95, 5.84, 8.84], [3.73, 3.48, 10.17], [6.18, 3.48, 10.18], [2.48, 5.84, 10.2], [2.47, 1.12, 10.2], [4.95, 5.88, 11.55], [4.95, 1.07, 11.55], [4.95, 3.48, 12.51], [2.48, 2.13, 12.59], [2.48, 4.82, 12.59], [3.71, 6.95, 13.65], [6.19, 6.95, 13.65], [4.95, 4.82, 14.72], [4.95, 2.14, 14.72], [2.48, 3.47, 14.77], [2.47, 1.08, 15.78], [2.48, 5.87, 15.78], [1.24, 3.48, 17.11], [3.7, 3.47, 17.12], [4.96, 5.86, 17.12], [4.94, 1.09, 17.09], [2.51, 5.82, 18.5], [2.42, 1.14, 18.49], [2.47, 3.48, 19.58], [4.97, 2.19, 19.35], [4.96, 4.78, 19.42], [2.95, 1.6, 31.67], [1.3, 1.6, 29.13], [2.13, 2.99, 26.65], [2.97, 1.6, 24.1], [1.4, 1.57, 21.67], [5.43, 2.99, 31.67], [3.78, 2.99, 29.13], [4.6, 4.38, 26.65], [5.44, 2.98, 24.22], [3.89, 3.0, 21.77], [5.43, 5.77, 31.67], [3.78, 5.77, 29.13], [2.13, 0.21, 26.65], [5.42, 5.82, 24.15], [3.75, 5.86, 21.63], [2.95, 4.38, 31.67], [6.26, 4.38, 29.13], [2.13, 5.78, 26.65], [2.97, 4.4, 24.2], [6.29, 4.46, 21.87], [0.48, 0.21, 31.67], [3.78, 0.21, 29.13], [4.6, 1.6, 26.65], [0.46, 0.22, 24.09], [3.76, 0.12, 20.74]], "relaxed_positions_A": [[3.71, 0.0, 6.74], [3.71, 6.95, 6.73], [2.48, 4.86, 7.85], [2.48, 2.09, 7.85], [4.96, 3.47, 7.7], [4.95, 1.11, 8.84], [4.95, 5.84, 8.84], [3.73, 3.48, 10.17], [6.18, 3.48, 10.18], [2.48, 5.84, 10.2], [2.47, 1.12, 10.2], [4.95, 5.88, 11.55], [4.95, 1.07, 11.55], [4.95, 3.48, 12.51], [2.48, 2.13, 12.59], [2.48, 4.82, 12.59], [3.71, 6.95, 13.65], [6.19, 6.95, 13.65], [4.96, 4.83, 14.73], [4.94, 2.13, 14.73], [2.47, 3.48, 14.77], [2.49, 1.07, 15.8], [2.47, 5.87, 15.8], [1.24, 3.48, 17.1], [3.71, 3.48, 17.1], [4.95, 5.84, 17.14], [4.96, 1.1, 17.12], [2.46, 5.84, 18.49], [2.49, 1.12, 18.46], [2.47, 3.48, 19.58], [4.96, 2.22, 19.37], [4.96, 4.75, 19.43], [2.98, 1.57, 31.66], [1.33, 1.57, 29.12], [2.15, 2.97, 26.65], [2.97, 1.6, 24.14], [1.4, 1.57, 21.7], [5.45, 2.96, 31.66], [3.8, 2.96, 29.12], [4.63, 4.36, 26.65], [5.45, 2.98, 24.24], [3.89, 2.96, 21.81], [5.45, 5.74, 31.66], [3.8, 5.74, 29.12], [2.15, 0.19, 26.65], [5.43, 5.81, 24.18], [3.73, 5.86, 21.67], [2.98, 4.35, 31.66], [6.28, 4.35, 29.12], [2.15, 5.75, 26.65], [2.97, 4.4, 24.21], [6.27, 4.46, 21.88], [0.5, 0.18, 31.66], [3.8, 0.18, 29.12], [4.63, 1.58, 26.65], [0.46, 0.22, 24.13], [3.75, 0.11, 20.78]], "largest_force_eV_per_A": 0.048}, "run_times": ["structure search with the learned potential PET-MAD and D3 (57 atoms): 124 s on 16 vCPUs (AMD EPYC).", "r²SCAN+rVV10 relaxation of a slab in our DFT code, 7 runs (25 to 57 atoms): 54 to 195 s each on 16 vCPUs (AMD EPYC, Intel Xeon).", "r²SCAN+rVV10 single point of a slab in our DFT code, 7 runs (25 to 57 atoms): 29 to 374 s each on 16 vCPUs (AMD EPYC, Intel Xeon)."]}